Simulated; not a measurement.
{"formula": "Ni2VAl", "space_group": "P4/mmm", "property": "magnetic moments under pressure", "method": {"name": "r²SCAN, from cells of slightly less and more volume with the shape and atoms relaxed, at 0 K", "program": "dft", "known_error": "In our tests of r²SCAN on three strongly magnetic metals, the net moment's fall with pressure was within 12% of the measured one in two of them, but three times too small in YFe₂, and in 29 crystals whose d ln m/d ln V was 1 or more, another meta-GGA found no magnetic order in half, and typically differed by a factor of two in the rest."}, "notes": ["The remaining notes are on the crystal's structure and ground state.", "r²SCAN can give a metal moments that are too large, or that the real one lacks, and can choose the wrong order."], "values": {"log_moment_slope_with_log_volume": 0.97, "hydrostatic_bulk_modulus_GPa": 185}, "structure": {"cell": {"a": 2.711, "c": 6.51}, "sites": [["Ni", "2g", 0, 0, 0.2622], ["V", "1c", 0.5, 0.5, 0], ["Al", "1d", 0.5, 0.5, 0.5]], "relaxed_in": "r²SCAN", "starting_structure": "a calculated one from the Alexandria database"}, "ground_state": {"method": "r²SCAN", "program": "dft", "energy_above_hull_meV_per_atom": 41, "magnetic_order": "ferromagnetic"}, "notes_on_the_results": {"notes": ["With 2% less and more volume (steps of 0.02 in ln V), and the shape and atoms relaxed, in the same magnetic order, the pressure changes by +3.86 and −3.53 GPa, which is a bulk modulus of 185 GPa. Each 1% of volume changes a by 0.34% and c by 0.31%.", "The integral of the spin density's size, which is 0.60 μB per atom, changes by −1.94% when squeezed and by +1.95% when stretched, so d ln m/d ln V is 0.97. The net moment changes by −0.035 and +0.035 μB per formula unit."]}, "run_times": {"this_property": ["r²SCAN relaxation in a fixed cell, 7 runs (4 atoms, 4,046 k-points, spin-polarised): from 7 s (1 step) to 30 s (3 steps) on 16 vCPUs, summing to 1.8 min."]}}